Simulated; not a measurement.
{"material": "amorphous B₂Hf₂O₇ on GaN", "family": "amorphous insulators on GaN and silicon carbide", "design": {"channel": "GaN", "host": "Hf", "guest": "B", "share": 0.5, "nitrogen": 0}, "what": "one cell of amorphous B₂Hf₂O₇", "formula": "Hf20B20O70", "method": "Quenched from the melt with the learned potential PET-MAD, which also gave the vibrations, and relaxed with its cell in r²SCAN (our DFT code). The gap with vibrations is from one snapshot, so its difference from the gap at rest is noisy. A gap is at Γ. It passes over one filled level for every 20 anions, and up to as many empty ones that are spread over fewer than ten atoms. The optical permittivity is from r²SCAN in VASP.", "check_against_measurements": {"summary": "Barriers for holes were compared with 18 photoemission values from three groups, mostly of simple oxides on GaN. A change of insulator within one group's values was 0.63 eV off, against 1.03 eV for predicting no change, but among the metal oxides alone it was hardly better than predicting no change. Barriers for electrons failed the same check (1.6 eV off, no better than no change), and oxynitrides, the interface's own dipole and the other properties are unchecked.", "properties": {"barrier for holes": {"bar": "missed, with an error in a change of 0.63 eV, where 0.5 was allowed and predicting no change gives 1.03", "least_change_taken_as_resolved": "0.65 eV"}}, "failed": {"barrier for electrons": "an error in a change of 1.63 eV, against a bar of 0.50 and 1.60 for predicting no change"}}, "known_limit": "Against 12 measured cases on GaN and SiC, ten of this method's conduction edges were within about 0.8 eV, as often high as low. MgO's was about 3 eV too low, and that of an oxide of Al and Ti 1.5 eV too high. So a change in the barrier for electrons between insulators was no better than predicting none.", "caveats": ["By our own rule, a cell is partly crystallised if its cations' strongest Bragg peak is over half a perfect crystal's. Glassy ones have 0.15 to 0.4 of it, and some lie between.", "The hybrid's gaps of these glasses can miss those of real films by about 2 eV either way. Silica's is 9.9 eV against a measured 8.9 (Afanas'ev and Stesmans, 2000), and MgO's barriers on GaN are 2.3 eV for holes and 0.1 for electrons, against a measured 1.2 and 2.8 (Supardan and colleagues, 2019)."], "quench_ps": 13.8, "partly_crystallised": false, "density_g_cm3": 5.655, "optical_permittivity_zz": 3.09, "gap_ev": {"r2scan": 4.704, "hse06": 5.845, "dielectric_dependent_pbe0": 7.363, "dielectric_dependent_pbe0_with_vibrations": 7.469}, "cations": {"B": {"anions_around": 3.05, "median_bond_angstrom": 1.376}, "Hf": {"anions_around": 6.25, "median_bond_angstrom": 2.11}}, "largest_force_left_ev_angstrom": 0.021, "structure_from_learned_potential": {"lattice_angstrom": [[11.404, 0.0, 0.0], [0.0, 11.404, 0.0], [0.0, 0.0, 11.404]], "sites_fractional": [["O", 0.0358, 0.8351, 0.2079], ["Hf", 0.2645, 0.3609, 0.2758], ["O", 0.1382, 0.7563, 0.4257], ["O", 0.4231, 0.6324, 0.2427], ["O", 0.3839, 0.6599, 0.496], ["Hf", 0.5402, 0.5624, 0.5544], ["Hf", 0.4972, 0.7814, 0.1946], ["Hf", 0.2516, 0.2018, 0.7924], ["Hf", 0.7394, 0.6626, 0.0303], ["O", 0.0392, 0.1926, 0.7382], ["B", 0.675, 0.8123, 0.5749], ["O", 0.656, 0.2174, 0.6285], ["O", 0.8597, 0.5163, 0.0133], ["O", 0.4764, 0.4917, 0.0465], ["O", 0.2191, 0.0997, 0.6327], ["O", 0.2863, 0.609, 0.8488], ["B", 0.7807, 0.4293, 0.6209], ["O", 0.3975, 0.1404, 0.1654], ["O", 0.5873, 0.5481, 0.3847], ["O", 0.6287, 0.8337, 0.6842], ["B", 0.3596, 0.3864, 0.6922], ["B", 0.8983, 0.3412, 0.4445], ["B", 0.9336, 0.7702, 0.2187], ["O", 0.7433, 0.0817, 0.1986], ["O", 0.3784, 0.9863, 0.4627], ["O", 0.9798, 0.8166, 0.8209], ["O", 0.2218, 0.503, 0.3576], ["B", 0.5011, 0.0835, 0.1548], ["O", 0.2584, 0.3874, 0.7652], ["O", 0.0021, 0.6409, 0.9259], ["Hf", 0.6714, 0.98, 0.3609], ["B", 0.6064, 0.1352, 0.5595], ["O", 0.6891, 0.3933, 0.2098], ["O", 0.784, 0.087, 0.9976], ["O", 0.6531, 0.2892, 0.8741], ["Hf", 0.5407, 0.4844, 0.2214], ["O", 0.4793, 0.4566, 0.8496], ["B", 0.9472, 0.1929, 0.8179], ["O", 0.0371, 0.8576, 0.5657], ["O", 0.322, 0.2787, 0.9531], ["B", 0.5497, 0.7689, 0.7457], ["O", 0.593, 0.7855, 0.032], ["O", 0.5157, 0.9907, 0.2347], ["O", 0.1515, 0.6842, 0.6235], ["Hf", 0.3227, 0.0238, 0.3092], ["B", 0.1642, 0.5545, 0.1211], ["B", 0.5414, 0.4886, 0.9438], ["B", 0.9722, 0.5614, 0.0101], ["O", 0.6551, 0.5254, 0.9446], ["O", 0.3896, 0.0887, 0.7986], ["O", 0.719, 0.9016, 0.5105], ["Hf", 0.7277, 0.6632, 0.3503], ["O", 0.6681, 0.0536, 0.8282], ["B", 0.7031, 0.0936, 0.0829], ["Hf", 0.0765, 0.1682, 0.3451], ["O", 0.0519, 0.5247, 0.0901], ["O", 0.0008, 0.0654, 0.4822], ["O", 0.158, 0.1289, 0.9194], ["O", 0.8163, 0.3184, 0.3571], ["O", 0.3874, 0.4837, 0.6283], ["O", 0.5314, 0.062, 0.6231], ["O", 0.8762, 0.0921, 0.8098], ["O", 0.6693, 0.457, 0.5895], ["Hf", 0.0565, 0.0391, 0.6506], ["B", 0.8587, 0.0672, 0.2426], ["O", 0.6449, 0.6402, 0.1867], ["O", 0.4308, 0.365, 0.273], ["O", 0.1482, 0.2556, 0.1801], ["O", 0.8934, 0.7573, 0.3349], ["O", 0.413, 0.2805, 0.6917], ["Hf", 0.368, 0.9949, 0.6369], ["O", 0.1324, 0.9385, 0.7694], ["B", 0.1111, 0.7612, 0.5458], ["Hf", 0.0125, 0.9004, 0.3915], ["O", 0.1939, 0.6611, 0.1669], ["O", 0.8102, 0.721, 0.8839], ["Hf", 0.2841, 0.6644, 0.3553], ["O", 0.2534, 0.1998, 0.364], ["O", 0.1509, 0.9944, 0.3437], ["O", 0.5843, 0.1077, 0.071], ["O", 0.8506, 0.9803, 0.3272], ["Hf", 0.2372, 0.1646, 0.0623], ["O", 0.6217, 0.8146, 0.3167], ["O", 0.8655, 0.7326, 0.1301], ["B", 0.9284, 0.7244, 0.8756], ["O", 0.8179, 0.5205, 0.3164], ["Hf", 0.3142, 0.6628, 0.6852], ["O", 0.8137, 0.4518, 0.7343], ["O", 0.3432, 0.8323, 0.6749], ["O", 0.5097, 0.6639, 0.7041], ["O", 0.3303, 0.8359, 0.2634], ["O", 0.6209, 0.1204, 0.4421], ["Hf", 0.7862, 0.3937, 0.8882], ["B", 0.0881, 0.8627, 0.8475], ["Hf", 0.558, 0.1807, 0.772], ["B", 0.4922, 0.8068, 0.9646], ["O", 0.0112, 0.3066, 0.4235], ["B", 0.7714, 0.0769, 0.8756], ["O", 0.9204, 0.2819, 0.89], ["O", 0.956, 0.1239, 0.2201], ["O", 0.6743, 0.6993, 0.527], ["O", 0.869, 0.3901, 0.5489], ["O", 0.3944, 0.8189, 0.0367], ["Hf", 0.2047, 0.8336, 0.1065], ["B", 0.7747, 0.4102, 0.2919], ["O", 0.248, 0.4679, 0.1062], ["O", 0.1423, 0.8381, 0.9514], ["Hf", 0.323, 0.4608, 0.9312], ["O", 0.5013, 0.8122, 0.848], ["O", 0.2289, 0.0024, 0.1333]]}, "structure_after_r2scan": {"lattice_angstrom": [[10.714, 0.192, 0.262], [0.192, 11.79, -0.012], [0.262, -0.012, 11.414]], "sites_fractional": [["O", 0.0207, 0.8402, 0.2188], ["Hf", 0.2254, 0.3673, 0.3089], ["O", 0.1138, 0.762, 0.4471], ["O", 0.4077, 0.6187, 0.2567], ["O", 0.3652, 0.6579, 0.5134], ["Hf", 0.5404, 0.5708, 0.5716], ["Hf", 0.4867, 0.7578, 0.1948], ["Hf", 0.2641, 0.2068, 0.8148], ["Hf", 0.7453, 0.6426, 0.0368], ["O", 0.0909, 0.195, 0.7312], ["B", 0.6458, 0.8224, 0.5625], ["O", 0.6762, 0.2386, 0.586], ["O", 0.8934, 0.5209, 0.9901], ["O", 0.4722, 0.4684, 0.0701], ["O", 0.2327, 0.0421, 0.5855], ["O", 0.2866, 0.6053, 0.8663], ["B", 0.8143, 0.4529, 0.6213], ["O", 0.4038, 0.1367, 0.1555], ["O", 0.5803, 0.5455, 0.3997], ["O", 0.5659, 0.8595, 0.6542], ["B", 0.3545, 0.3968, 0.7136], ["B", 0.9457, 0.359, 0.4456], ["B", 0.925, 0.7657, 0.2309], ["O", 0.7413, 0.0588, 0.1646], ["O", 0.4417, 0.967, 0.4366], ["O", 0.9511, 0.8511, 0.8451], ["O", 0.1866, 0.5157, 0.3811], ["B", 0.4991, 0.0624, 0.129], ["O", 0.2498, 0.3915, 0.7915], ["O", 0.0126, 0.6658, 0.897], ["Hf", 0.6302, 0.9728, 0.3576], ["B", 0.6234, 0.1615, 0.5163], ["O", 0.6927, 0.3808, 0.2428], ["O", 0.8, 0.0738, 0.9633], ["O", 0.6811, 0.2895, 0.8405], ["Hf", 0.5281, 0.4681, 0.2471], ["O", 0.4813, 0.4523, 0.8703], ["B", 0.9852, 0.198, 0.8077], ["O", 0.0065, 0.8722, 0.5829], ["O", 0.3147, 0.2814, 0.9706], ["B", 0.4864, 0.7929, 0.7357], ["O", 0.5832, 0.7496, 0.0294], ["O", 0.5047, 0.9702, 0.2059], ["O", 0.1288, 0.7087, 0.6505], ["Hf", 0.319, 0.0116, 0.3099], ["B", 0.1666, 0.5575, 0.1243], ["B", 0.5441, 0.4698, 0.9665], ["B", 0.0034, 0.5742, 0.9662], ["O", 0.668, 0.4962, 0.9689], ["O", 0.4029, 0.0914, 0.772], ["O", 0.7043, 0.9029, 0.4986], ["Hf", 0.7205, 0.6562, 0.3488], ["O", 0.6926, 0.0624, 0.7834], ["B", 0.7094, 0.0693, 0.0497], ["Hf", 0.0603, 0.1556, 0.3481], ["O", 0.1082, 0.53, 0.0193], ["O", 0.9726, 0.0728, 0.488], ["O", 0.1682, 0.1226, 0.9356], ["O", 0.8685, 0.3256, 0.3585], ["O", 0.38, 0.492, 0.651], ["O", 0.5374, 0.0985, 0.5847], ["O", 0.9091, 0.1064, 0.7818], ["O", 0.6954, 0.4829, 0.5986], ["Hf", 0.0599, 0.0354, 0.6459], ["B", 0.8486, 0.0495, 0.2284], ["O", 0.6373, 0.6179, 0.1915], ["O", 0.4051, 0.3666, 0.3156], ["O", 0.1279, 0.2636, 0.1951], ["O", 0.8828, 0.753, 0.3477], ["O", 0.4183, 0.2954, 0.7032], ["Hf", 0.401, 0.987, 0.6239], ["O", 0.1243, 0.9504, 0.7798], ["B", 0.0858, 0.7754, 0.5666], ["Hf", 0.9826, 0.9033, 0.4039], ["O", 0.1673, 0.6612, 0.1719], ["O", 0.7951, 0.7204, 0.8902], ["Hf", 0.2638, 0.6619, 0.3738], ["O", 0.2492, 0.1696, 0.3519], ["O", 0.1363, 0.9834, 0.3562], ["O", 0.5831, 0.0749, 0.0351], ["O", 0.8282, 0.9721, 0.317], ["Hf", 0.2305, 0.166, 0.0835], ["O", 0.6148, 0.802, 0.306], ["O", 0.8639, 0.716, 0.1442], ["B", 0.9161, 0.7454, 0.8746], ["O", 0.8278, 0.5175, 0.3183], ["Hf", 0.2978, 0.6612, 0.7047], ["O", 0.8506, 0.4613, 0.7346], ["O", 0.356, 0.8294, 0.7014], ["O", 0.4973, 0.6728, 0.7141], ["O", 0.3147, 0.8232, 0.2728], ["O", 0.6421, 0.1359, 0.4015], ["Hf", 0.8094, 0.3916, 0.8799], ["B", 0.0708, 0.8874, 0.8643], ["Hf", 0.5805, 0.194, 0.7354], ["B", 0.484, 0.7937, 0.9648], ["O", 0.0673, 0.3136, 0.431], ["B", 0.7932, 0.0788, 0.8428], ["O", 0.9534, 0.2796, 0.885], ["O", 0.9526, 0.1067, 0.2166], ["O", 0.6588, 0.7096, 0.5273], ["O", 0.9093, 0.4193, 0.5418], ["O", 0.3786, 0.8042, 0.042], ["Hf", 0.1928, 0.8369, 0.1166], ["B", 0.7931, 0.4078, 0.3043], ["O", 0.241, 0.4647, 0.1496], ["O", 0.1245, 0.8594, 0.9663], ["Hf", 0.3087, 0.4594, 0.9548], ["O", 0.5014, 0.8242, 0.8547], ["O", 0.2272, 0.0007, 0.1459]]}, "run_times": ["r²SCAN and HSE06 on the channel's crystal in our DFT code (4 atoms): 11 s on 16 vCPUs (Intel Xeon).", "melt, quench and vibrations of the glass with PET-MAD, 6 runs (110 atoms): 899 to 1,088 s each on 4 vCPUs (Intel Xeon).", "r²SCAN relaxation of the glass in our DFT code, 6 runs (110 atoms): 247 to 1,365 s each on 16 vCPUs (AMD EPYC, Intel Xeon).", "levels of the glass in our DFT code, once with HSE06 and twice with dielectric-dependent PBE0, 6 runs (110 atoms): 320 to 625 s each on 16 vCPUs (AMD EPYC, Intel Xeon).", "melt and quench of the insulator on the channel with PET-MAD, 10 runs (298 atoms): 925 to 2,507 s each on 16 vCPUs (AMD EPYC, Intel Xeon).", "r²SCAN relaxation of the stack in our DFT code, 10 runs (388 atoms): 523 to 1,309 s each on 16 vCPUs (AMD EPYC, Intel Xeon)."]}